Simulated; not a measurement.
{"material": "amorphous As₁₇Ge₆Se₅₆Te₂₁", "family": "selector and phase-change alloys", "design": {"base": "Se", "second": "Te", "second_percent": 21, "third": "Ge", "third_percent": 6, "fourth": "As", "fourth_percent": 17}, "nominal_atomic_percent": {"As": 17.0, "Ge": 6.0, "Se": 56.0, "Te": 21.0}, "method": "One cell of this glass, which learned potentials quenched from the melt and DFT then relaxed. One cell's values scatter about the glass's. The melts were cooled under a load, which was chosen to bring six trial glasses near their measured densities. So fast a quench leaves more disorder than a real glass has, and the composition may really crystallise or unmix. VASP then calculated the cells in r²SCAN+rVV10 at one k-point, without spin. A cell counts as relaxed if no force is over 0.15 eV/Å. A learned potential proposes how the ions follow a strain or a field, and directions in which it slides are pinned. That can leave one cell's modulus a fifth too high. The moduli are Voigt's averages, an upper bound. Neighbours are counted within 0.4 Å of the sum of their covalent radii but not across four-membered rings, and their means are over the atoms. The mean bond length averages each kind of bond's median. The formation energy is from the elements' crystals and molecules, whose runs had their own cutoff and k-meshes, with no correction. The electrons' responses are plain r²SCAN's. The spectrum is of independent electrons on a finer mesh, with the empty bands raised by HSE06's shift. Tauc's line is fitted where α is 100,000 to 400,000 per cm. The index is at 1550 nm, from that spectrum alone. The index leaves out the defects' absorption, below the Tauc gap or under 0.25 eV in r²SCAN. A nearly gapless cell's index can be a fifth from the others'.", "check_against_measurements": {"summary": "Against measurements on chalcogenide films and glasses, this method's mean error, and its root-mean-square error in a change, were: density 3% low and 4% (32 cases, and 1 with no value); Young's modulus 14% low and 20% (32 cases); index 7% high and 11% (18 cases); dielectric constant κ 4% high and 24% (8 cases, and 2 with no value); Tauc gap 22% low and 29% (27 cases). Over amorphous materials of all sorts, they were 1% high and 2% for 50 bond lengths, and 1% high and 13% for 53 coordination numbers. Between like materials the Tauc gap did no better than predicting no change. There were too few cases to judge dielectric constant κ. No formation energy or thermal conductivity was compared.", "properties": {"density": {"bar": "met", "least_change_taken_as_resolved": "10%"}, "Young's modulus": {"bar": "missed, with an error in a change of 20%, against a bar of 13% and 44% for predicting no change", "least_change_taken_as_resolved": "22%"}, "refractive index": {"bar": "missed, with an error in a change of 11%, against a bar of 3.5% and 22% for predicting no change", "least_change_taken_as_resolved": "13%"}, "mean bond length": {"bar": "missed, with an error in a change of 2.7% among films, against a bar of 2% and 22% for predicting no change", "least_change_taken_as_resolved": "4%"}, "mean coordination number": {"bar": "missed, with an error in a change of 13% (15% among films), against a bar of 10% and 69% for predicting no change", "least_change_taken_as_resolved": "17%"}}, "failed": {"Tauc gap, between like materials": "an error in a change of 29%, against a bar of 9% and 24% for predicting no change"}}, "atoms_in_the_cell": {"As": 18, "Ge": 6, "Se": 58, "Te": 22}, "density_g_per_cm3": 4.766, "youngs_modulus_gpa": 15.454, "mean_coordination": 2.308, "mean_bond_length_angstrom": 2.488, "formation_energy_ev_per_atom": -0.014, "bulk_modulus_gpa": 13.244, "shear_modulus_gpa": 5.919, "failures": [], "structure_from_the_learned_potential": {"cubic_cell_side_angstrom": 14.797, "positions_angstrom": {"As": [[3.359, 11.522, 1.519], [0.17, 6.766, 7.757], [6.902, 4.104, 14.484], [10.584, 1.58, 0.161], [10.78, 4.63, 9.149], [10.457, 3.713, 3.205], [10.024, 7.872, 8.428], [12.711, 8.384, 13.218], [12.722, 14.054, 10.452], [5.902, 5.975, 2.54], [8.885, 6.325, 5.447], [9.357, 8.857, 11.795], [0.551, 0.299, 5.83], [8.222, 11.858, 10.393], [8.219, 0.552, 7.731], [1.052, 12.386, 8.178], [0.69, 7.514, 0.494], [12.908, 13.706, 3.747]], "Ge": [[6.146, 4.362, 11.406], [0.423, 10.777, 14.483], [6.159, 0.611, 10.584], [12.736, 1.055, 1.337], [0.72, 12.875, 11.405], [2.786, 5.523, 2.059]], "Se": [[12.753, 4.437, 3.341], [1.287, 8.868, 13.348], [9.425, 5.928, 3.101], [1.955, 5.604, 14.642], [6.004, 2.796, 9.603], [6.733, 6.453, 0.282], [5.6, 6.351, 10.194], [12.174, 1.58, 7.293], [3.643, 13.76, 2.437], [0.426, 6.889, 10.214], [8.816, 6.051, 9.485], [4.338, 10.617, 3.537], [3.216, 0.574, 0.794], [1.085, 10.813, 1.967], [6.687, 10.568, 7.468], [10.996, 9.311, 5.634], [11.848, 14.098, 12.715], [9.608, 14.188, 3.189], [9.438, 11.19, 12.364], [4.55, 3.969, 2.149], [1.279, 12.832, 13.696], [2.498, 12.021, 10.057], [4.008, 7.471, 2.687], [12.873, 10.48, 14.5], [11.716, 1.683, 12.826], [13.341, 2.9, 8.899], [8.245, 4.428, 12.501], [12.859, 1.377, 3.705], [7.43, 4.436, 5.767], [10.237, 3.874, 0.507], [6.882, 0.744, 0.894], [6.11, 0.908, 4.886], [9.496, 13.471, 6.942], [11.231, 8.891, 10.282], [6.739, 11.998, 1.776], [5.601, 11.27, 11.953], [2.587, 6.992, 7.291], [2.242, 14.301, 7.411], [0.171, 0.285, 10.823], [11.815, 6.328, 7.782], [0.472, 13.277, 4.273], [13.074, 13.496, 1.339], [1.192, 5.002, 3.736], [4.814, 3.777, 13.246], [6.263, 14.139, 8.601], [14.243, 9.193, 7.987], [13.339, 14.347, 7.024], [14.286, 4.876, 11.03], [7.414, 8.141, 4.673], [13.501, 11.788, 10.772], [7.423, 9.659, 9.579], [14.473, 2.229, 0.196], [13.312, 6.63, 14.73], [3.88, 1.656, 5.102], [8.155, 0.258, 11.803], [5.941, 8.612, 6.482], [4.27, 0.071, 11.908], [10.406, 8.024, 13.827]], "Te": [[2.179, 10.555, 6.558], [3.785, 3.819, 6.503], [12.307, 6.936, 3.742], [7.636, 9.701, 1.142], [10.307, 10.291, 1.842], [10.074, 11.477, 4.302], [13.468, 10.004, 5.692], [7.306, 2.143, 2.971], [9.615, 1.249, 9.918], [9.685, 3.244, 6.053], [11.834, 5.216, 11.598], [3.159, 8.934, 8.84], [10.435, 12.027, 8.855], [0.616, 3.551, 7.456], [0.226, 7.356, 4.442], [5.699, 9.04, 13.284], [3.904, 7.489, 11.712], [8.693, 13.578, 0.988], [1.437, 2.011, 1.996], [2.937, 3.04, 8.99], [5.402, 13.301, 13.583], [4.004, 12.357, 5.428]]}}, "structure_relaxed_by_dft": {"cubic_cell_side_angstrom": 14.73, "positions_angstrom": {"As": [[3.212, 11.476, 1.536], [0.235, 6.854, 7.97], [7.158, 4.042, 14.343], [10.414, 1.773, 14.53], [10.779, 4.633, 9.318], [10.459, 3.783, 3.608], [10.07, 7.86, 8.403], [12.671, 8.367, 13.195], [12.606, 13.975, 10.316], [6.074, 5.805, 2.389], [8.687, 6.462, 5.593], [9.327, 8.71, 11.783], [0.359, 0.438, 5.485], [8.182, 11.624, 10.283], [8.018, 0.327, 7.696], [1.156, 12.628, 7.939], [0.867, 7.548, 0.411], [12.564, 13.695, 3.557]], "Ge": [[6.164, 4.246, 11.263], [0.331, 10.865, 14.313], [6.076, 0.519, 10.637], [12.533, 1.117, 0.992], [0.8, 13.018, 11.261], [2.916, 5.352, 1.759]], "Se": [[12.754, 4.314, 4.068], [1.222, 8.958, 13.176], [9.578, 6.054, 3.364], [2.013, 5.615, 14.306], [5.882, 2.634, 9.523], [6.956, 6.426, 0.182], [5.628, 6.248, 10.027], [12.064, 1.706, 7.092], [3.544, 13.611, 2.632], [0.349, 6.857, 10.447], [8.865, 6.146, 9.575], [4.226, 10.315, 3.446], [3.277, 0.503, 0.938], [0.9, 10.798, 1.888], [6.569, 10.402, 7.477], [11.154, 9.234, 5.707], [11.694, 14.127, 12.544], [9.308, 14.151, 3.557], [9.154, 11.036, 12.39], [4.724, 3.82, 1.817], [1.302, 12.899, 13.582], [2.659, 12.479, 9.84], [4.127, 7.242, 2.574], [12.713, 10.573, 14.277], [11.722, 1.826, 12.414], [13.207, 2.897, 8.804], [8.333, 4.202, 12.252], [12.687, 1.423, 3.367], [7.253, 4.536, 5.797], [10.085, 3.983, 0.421], [6.933, 0.789, 0.914], [5.739, 1.064, 4.841], [9.283, 13.152, 6.987], [11.236, 8.936, 10.313], [6.725, 11.866, 2.009], [5.306, 11.116, 11.724], [2.683, 7.132, 7.728], [2.228, 14.469, 6.878], [0.099, 0.432, 10.639], [11.858, 6.231, 7.872], [0.225, 13.276, 4.011], [12.584, 13.444, 1.143], [1.298, 4.779, 3.414], [4.905, 3.842, 13.167], [6.032, 13.952, 8.646], [14.279, 9.291, 8.137], [13.187, 14.397, 6.837], [14.306, 4.757, 11.144], [7.157, 8.109, 4.654], [13.61, 11.777, 10.61], [7.452, 9.385, 9.506], [14.419, 2.134, 14.63], [13.314, 6.782, 0.15], [3.685, 2.199, 4.876], [8.163, 0.051, 11.689], [5.778, 8.42, 6.549], [4.289, 0.073, 12.145], [10.38, 7.955, 13.848]], "Te": [[2.338, 10.596, 6.647], [3.748, 4.103, 6.625], [12.578, 6.881, 4.105], [7.589, 9.551, 1.296], [10.278, 10.114, 1.892], [10.071, 11.212, 4.413], [13.648, 9.987, 5.786], [7.304, 2.058, 3.004], [9.45, 1.198, 9.794], [9.431, 3.252, 6.145], [11.857, 5.122, 11.751], [3.181, 9.118, 9.265], [10.456, 11.794, 8.865], [0.527, 3.644, 7.396], [0.631, 7.022, 4.54], [5.651, 8.947, 13.118], [3.897, 7.273, 11.574], [8.731, 13.421, 1.321], [1.392, 2.011, 1.776], [2.803, 2.943, 8.913], [5.45, 13.021, 13.51], [4.41, 11.965, 5.386]]}}, "run_times": ["melt and quench on a learned NEP in LAMMPS, and an anneal on PET-MAD-S 1.6, 6 runs (96 to 104 atoms): 880 to 1,081 s each on 4 vCPUs (AMD EPYC).", "r²SCAN+rVV10 relaxation in VASP, 6 runs (96 to 104 atoms): 1,022 to 2,122 s each on 16 vCPUs (AMD EPYC).", "r²SCAN response to a field in VASP, 2 runs (96 atoms): 2,512 to 2,658 s each on 16 vCPUs (AMD EPYC).", "r²SCAN+rVV10 force constants in VASP, 2 runs (96 atoms): 553 to 613 s each on 16 vCPUs (AMD EPYC).", "r²SCAN+rVV10 elastic constants in VASP, 6 runs (96 to 104 atoms): 813 to 1,648 s each on 16 vCPUs (AMD EPYC, Intel Xeon).", "HSE06 levels in VASP, 4 runs (96 to 104 atoms): 164 to 325 s each on 16 vCPUs (AMD EPYC, Intel Xeon).", "r²SCAN optical spectrum in VASP, 4 runs (96 to 104 atoms): 478 to 1,104 s each on 16 vCPUs (AMD EPYC, Intel Xeon).", "r²SCAN response to a field in VASP, with no result, 2 runs: 160 to 8,239 s each on 16 vCPUs (AMD EPYC)."]}